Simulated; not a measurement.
{"formula": "Y2Co17", "space_group": "R-3m", "property": "Bader charges", "method": {"name": "r²SCAN, with Bader's analysis of the density", "program": "our DFT code", "known_error": "In our tests on over 100 crystals, our DFT code's and VASP's mean charges of an element differed by 0.01 e in the median, and by about 0.3 e at most, in perchlorates, where our DFT code's match a calculation with all the electrons."}, "notes": ["Sites are numbered by element in the order of the structure's list, and are given only where an element's atoms differ by 0.05 e or more.", "A Bader charge is not an oxidation state: in a salt it's usually smaller, and in an alloy it also counts how the atoms share the space.", "Our own script averages the atoms' charges, and gives any maximum of the density on a bond between two like atoms of a non-metal or metalloid to those atoms.", "Electrons between the atoms, as in an electride, count as an atom's unless the density has a maximum there.", "The remaining notes are on the crystal's structure and ground state.", "r²SCAN can give a metal moments that are too large, or that the real one lacks, and can choose the wrong order."], "values": {"mean_charges_e": {"Y": 1.69, "Co": -0.2}, "charges_of_unlike_sites_e": {"Co1": 0.0, "Co2": -0.21, "Co3": -0.18, "Co4": -0.28}, "mean_basin_volumes_Å3": {"Y": 14.0, "Co": 12.4}}, "structure": {"cell": {"a": 8.266, "c": 12.099}, "sites": [["Y", "6c", 0, 0, 0.3437], ["Co", "6c", 0, 0, 0.0943], ["Co", "9d", 0.5, 0, 0.5], ["Co", "18f", 0.2904, 0, 0], ["Co", "18h", 0.1653, 0.8347, 0.1774]], "relaxed_in": "r²SCAN", "starting_structure": "a calculated one from the Materials Project"}, "ground_state": {"method": "r²SCAN", "program": "our DFT code", "energy_above_hull_meV_per_atom": 0, "magnetic_order": "ferromagnetic"}, "run_times": {"this_property": ["Our DFT code, r²SCAN single point with Bader charges (19 atoms, 400 k-points, spin-polarised): 64 s on 16 vCPUs (AMD EPYC)."]}}